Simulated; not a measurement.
{"formula": "Sc5CoRh4", "space_group": "P4/mmm", "property": "magnetic moments under pressure", "method": {"name": "r²SCAN, from cells of slightly less and more volume with the shape and atoms relaxed, at 0 K", "program": "dft", "known_error": "In our tests of r²SCAN on three strongly magnetic metals, the net moment's fall with pressure was within 12% of the measured one in two of them, but three times too small in YFe₂, and in 29 crystals whose d ln m/d ln V was 1 or more, another meta-GGA found no magnetic order in half, and typically differed by a factor of two in the rest."}, "notes": ["The remaining notes are on the crystal's structure and ground state.", "r²SCAN can give a metal moments that are too large, or that the real one lacks, and can choose the wrong order."], "caution": "The crystal's structure or ground state is in some doubt; see the notes after the results.", "values": {"log_moment_slope_with_log_volume": 2.23, "hydrostatic_bulk_modulus_GPa": 139}, "structure": {"cell": {"a": 3.202, "c": 15.932}, "sites": [["Sc", "1a", 0, 0, 0], ["Sc", "2g", 0, 0, 0.2022], ["Sc", "2g", 0, 0, 0.404], ["Co", "1d", 0.5, 0.5, 0.5], ["Rh", "2h", 0.5, 0.5, 0.1007], ["Rh", "2h", 0.5, 0.5, 0.3017]], "relaxed_in": "r²SCAN", "starting_structure": "a calculated one from the Alexandria database"}, "ground_state": {"method": "r²SCAN", "program": "dft", "energy_above_hull_meV_per_atom": 0, "magnetic_order": "antiferromagnetic", "kind_of_order_is_decided_in_this_method": false}, "notes_on_the_results": {"notes": ["With 2% less and more volume (steps of 0.02 in ln V), and the shape and atoms relaxed, in the same magnetic order, the pressure changes by +2.89 and −2.65 GPa, which is a bulk modulus of 139 GPa. Each 1% of volume changes a by 0.33% and c by 0.33%.", "The integral of the spin density's size, which is 0.23 μB per atom, changes by −4.52% when squeezed and by +4.40% when stretched, so d ln m/d ln V is 2.23.", "The remaining notes are on the crystal's structure and ground state.", "The magnetic order is undecided, since the lowest states are too close to rank with confidence."]}, "run_times": {"this_property": ["r²SCAN relaxation in a fixed cell, 7 runs (20 atoms, 256 k-points, spin-polarised): from 42 s (1 step) to 79 s (3 steps) on 16 vCPUs (AMD EPYC), summing to 7.2 min."]}}